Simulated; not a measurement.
{"subject": "A step of wet etching: the Si–Cl bond of Si(SiH₃)₃–Cl, attacked in water by OH⁻, with 6 further water molecules", "context": "The cluster is a free molecule that stands for one site of silicon after a halogen's etch, with no lattice to hold it. The etchant is met in TMAH, KOH and ammonia baths. Clusters and etchants are crossed systematically, so this needn't be a workable etch, and one step's rate isn't a film's etch rate.", "cluster_smiles": "[SiH3][Si:1]([SiH3])([SiH3])[Cl:2]", "etchant_smiles": "[OH-:3]", "numbered_atoms": "1 is the centre, 2 leaves it, and 3 or an atom like it attacks. Protons on N, O, S and halogens are free to move, so the names are of the starting forms.", "total_charge": -1, "method": {"search": "A learned potential (OrbMol-v2), with a correction for the solvent that we fitted to DFT, searched at random for the complexes, intermediates and saddles, with protons passing directly or by way of the other molecules. It kept only paths on which the named etchant breaks the named bond, though a water may bind the centre too, and which leave the cluster's other bonds whole. So an attack by another of the molecules, on another bond or on a capping group may be faster. Most of that search ran on a quicker network that we taught to copy the potential, which then refined the lowest. All structures are closed shells, so no path by way of radicals, or of the solid's own electrons and holes, was searched.", "structures_and_vibrations": "B3LYP-D4 in PySCF, in a C-PCM continuum of water with SMD's radii (but at least 2 Å for metals), then converged the lowest candidates, followed each saddle downhill to both its ends by relaxations in short steps, and gave the vibrations, by differences of its forces. Its basis is def2-SVP on H to F, and def2-TZVP on heavier atoms without the main groups' f functions, with diffuse functions on N, chalcogens and halogens. Every structure, vibration and energy here is from DFT or beyond. ", "energies": "Final energies are single points by PySCF, in the def2-TZVPD basis with density fitting, in SMD's continuum of water at 25 °C, with SMD18's radii for Br and I and at least 2 Å for each metal. Elements past Kr have def2's scalar-relativistic core potentials, and there is no other relativity, no spin–orbit coupling and no counterpoise correction. The second continuum is C-PCM, with 1.2 times the van der Waals radii (1.32 Å for H, and at least 2.4 Å for metals) and no surface tensions. The values in a vacuum are on the same structures. There most ions with two or more negative charges don't bind their last electrons, which only the basis holds in. CCSD(T) is a composite estimate of its basis limit in a vacuum, with ωB97M-V's solvation energy added: Hartree–Fock in quadruple zeta, MP2's correlation extrapolated from triple and quadruple zeta (both by PySCF), and Psi4's DLPNO-CCSD(T) less its local MP2 in triple zeta, with its normal cut-offs, but for a tight one on pairs and looser ones on triples. The bases are jun-cc-pV(n+d)Z for H, B to F and Al to Cl, cc-pwCVnZ for the d block, and aug-cc-pwCVnZ less its highest diffuse shell for the heavier p block, with core potentials from Cu on. The d block's outer cores and the heavier p block's d shells are correlated, and other cores are frozen. On 14 small reactions of ours, the local approximation was 0.014 eV (0.6% of their mean size) from canonical CCSD(T) on average, and at most 0.04 eV (3%), and bound every complex a little too weakly.", "charges_and_bond_orders": "Charges, Wiberg's bond orders (both in intrinsic atomic orbitals) and frontier levels are ωB97M-V's in SMD. Atoms are numbered by their lines in that point's own structure, and angles are in degrees.", "free_energies": "A free energy adds to each method's energy the zero-point and thermal terms of a rigid rotor and harmonic oscillator, with Grimme's free-rotor entropy for soft modes, at 1 mol/L. Each state is the lowest arrangement that was found for it, with no symmetry number or entropy of conformers, so values are for one bond. Changes of conformer and of hydrogen bonds, the moves of protons away from an intermediate's centre or within the reactants' and products' complexes, and a metal's uptake of water are all taken to be fast.", "barriers_and_rates": "The barrier is the largest rise in free energy along the path, from the separate reactants, their complex, or any intermediate that is reached before that rise's top. B3LYP-D4, with estimated thermal terms, judges which minima off the path are so reached. But where such a minimum seemed deep enough to raise the barrier, and its way in lay within about 30 kJ/mol of that top, ωB97M-V at 25 °C settles it for all methods. Every method's barrier is along the path that is lowest by ωB97M-V, which needn't be its own lowest. Rates are Eyring's, with no tunnelling or recrossing. The continuum is that of pure water at 25 °C at every temperature, which is a rough stand-in for a hot or concentrated bath, and its own entropy is counted in the energy. Bringing molecules together costs a gas's entropy here, so a barrier from the separate reactants probably grows too fast with temperature, by roughly 15 kJ/mol in 100 K, and these rates give no reliable activation energy."}, "known_errors": "These calculations missed their check against measurements, in every method. On 31 measured rates of molecules in water, ωB97M-V's barriers are 13 kJ/mol (17%) off on average, which is over a hundredfold in rate. It orders 49 of 53 clearly different pairs of molecules' rates rightly, but its differences are about as far off as the measured ones are large. Against 19 etch rates of Si, Ge and their compounds, each taken as one site's barrier, it's 27 kJ/mol (30%) off, and orders only 16 of 21 clear pairs rightly, so it doesn't predict selectivities. Its 22 activation energies are 30 kJ/mol (51%) too low on average. No molecule tested an oxidation, fluoride's attack on Si, or any bond of Si or Ge but Si–O, and nothing tested HfO₂, ZrO₂, a low-k film or any III–V compound but AlN. Water's own path also runs in such a bath, so a barrier above water's doesn't mean that this etchant slows the step. In our own tests, three new searches in place of the one, with an earlier and less thorough way of following them up, moved 102 barriers by 4 kJ/mol (6%) on average, 13 of them by over 10, and by at most 26. Converging and vibrating the structures again in a triple-zeta basis on every atom moved 21 smaller cases' barriers by 1.2 kJ/mol (1.4%) on average, and by at most 4. The forces leave out the grid's response. Adding it, on a finer grid, moved 34 structures' free energies by 0.3 kJ/mol on average (0.4% of a typical barrier), and by at most 3.", "separate_reactants": {"about": "The zero of every level is the cluster alone at 1 mol/L, and the etchant together with its waters at 1 mol/L, each in the continuum. The etchant's waters are arranged as in a further search, for forms with fewer hydrogen bonds, whose softer vibrations lower the free energy. ", "cluster": {"centre": "Si2", "centre's_charge": 0.22, "centre's_neighbours": [{"atoms": "Si2–Cl5", "group": "Cl, which leaves", "length_ang": 2.128, "bond_order": 0.82, "charge": -0.38, "hydrogen_bonds_accepted": 0}, {"atoms": "Si2–Si1", "group": "SiH₃", "length_ang": 2.348, "bond_order": 0.97, "charge": 0.42, "angle_from_the_leaving_atom": 107}, {"atoms": "Si2–Si3", "group": "SiH₃", "length_ang": 2.348, "bond_order": 0.97, "charge": 0.41, "angle_from_the_leaving_atom": 106}, {"atoms": "Si2–Si4", "group": "SiH₃", "length_ang": 2.348, "bond_order": 0.97, "charge": 0.42, "angle_from_the_leaving_atom": 107}], "highest_filled_eV": -9.617, "lowest_empty_eV": 0.582}, "etchant_with_its_waters": {"molecules": "OH⁻ + 6 H₂O", "highest_filled_eV": -10.06}}, "mechanism": "direct: no adduct of the new group was found to lie on the path", "lowest_path_found": [{"point": "the reactants' complex", "molecules": "Si₄H₉Cl + OH⁻ + 6 H₂O", "free_energy_at_25_C_kJ_per_mol": {"ωB97M-V": 30.7, "PBE0-D3(BJ)": 34.6, "r²SCAN-D4": 31.3, "LC-ωPBE-D3(BJ)": 37.1, "ωB97M-V in C-PCM": 24.6}, "energy_without_thermal_terms_by_ωB97M-V_kJ_per_mol": -44.0, "centre": "Si2", "centre's_charge": 0.24, "centre's_neighbours": [{"atoms": "Si2–Cl5", "group": "Cl, which leaves", "length_ang": 2.189, "bond_order": 0.71, "charge": -0.45, "hydrogen_bonds_accepted": 0}, {"atoms": "Si2–Si1", "group": "SiH₃", "length_ang": 2.343, "bond_order": 0.97, "charge": 0.42, "angle_from_the_leaving_atom": 103}, {"atoms": "Si2–Si3", "group": "SiH₃", "length_ang": 2.343, "bond_order": 0.98, "charge": 0.42, "angle_from_the_leaving_atom": 99}, {"atoms": "Si2–Si4", "group": "SiH₃", "length_ang": 2.344, "bond_order": 0.97, "charge": 0.43, "angle_from_the_leaving_atom": 103}]}, {"point": "held point 1", "what": "No lower saddle was found for this part, in which Si2–O9 forms, Si2–Cl5 breaks and H26 moves from O9 to O6. In its place this is the structure relaxed with Si2–O9 held apart, from which DFT falls to the bonded side when it's let go.", "force_left_on_that_bond_eV_per_ang": 0.12, "free_energy_at_25_C_kJ_per_mol": {"ωB97M-V": 35.5, "PBE0-D3(BJ)": 35.7, "r²SCAN-D4": 34.4, "LC-ωPBE-D3(BJ)": 37.8, "ωB97M-V in C-PCM": 32.9}, "energy_without_thermal_terms_by_ωB97M-V_kJ_per_mol": -33.9, "centre": "Si2", "centre's_charge": 0.23, "centre's_neighbours": [{"atoms": "Si2–Cl5", "group": "Cl, which leaves", "length_ang": 2.143, "bond_order": 0.8, "charge": -0.39, "hydrogen_bonds_accepted": 0}, {"atoms": "Si2–Si1", "group": "SiH₃", "length_ang": 2.354, "bond_order": 0.97, "charge": 0.42, "angle_from_the_leaving_atom": 107}, {"atoms": "Si2–Si3", "group": "SiH₃", "length_ang": 2.352, "bond_order": 0.97, "charge": 0.41, "angle_from_the_leaving_atom": 104}, {"atoms": "Si2–Si4", "group": "SiH₃", "length_ang": 2.345, "bond_order": 0.97, "charge": 0.41, "angle_from_the_leaving_atom": 103}, {"atoms": "Si2–O9", "group": "OH₂", "length_ang": 3.366, "bond_order": 0, "charge": -0.8, "hydrogen_bonds_accepted": 1, "angle_from_the_leaving_atom": 172}], "other_imaginary_modes_counted_as_real_per_cm": ["19i"]}, {"point": "the products' complex", "molecules": "Si₄H₁₀O + Cl⁻ + 6 H₂O", "free_energy_at_25_C_kJ_per_mol": {"ωB97M-V": -69.8, "PBE0-D3(BJ)": -69.5, "r²SCAN-D4": -73.1, "LC-ωPBE-D3(BJ)": -59.8, "ωB97M-V in C-PCM": -83.4}, "energy_without_thermal_terms_by_ωB97M-V_kJ_per_mol": -154.0, "centre": "Si2", "centre's_charge": 0.49, "centre's_neighbours": [{"atoms": "Si2–Cl5", "group": "Cl, which leaves", "length_ang": 6.04, "bond_order": 0, "charge": -0.78, "hydrogen_bonds_accepted": 3}, {"atoms": "Si2–Si1", "group": "SiH₃", "length_ang": 2.354, "bond_order": 0.96, "charge": 0.36}, {"atoms": "Si2–Si3", "group": "SiH₃", "length_ang": 2.348, "bond_order": 0.97, "charge": 0.38}, {"atoms": "Si2–Si4", "group": "SiH₃", "length_ang": 2.353, "bond_order": 0.96, "charge": 0.37}, {"atoms": "Si2–O12", "group": "OH", "length_ang": 1.675, "bond_order": 0.73, "charge": -0.86, "hydrogen_bonds_accepted": 2}]}], "barrier": {"at_25_C_kJ_per_mol": {"ωB97M-V": 35.5, "PBE0-D3(BJ)": 35.7, "r²SCAN-D4": 34.4, "LC-ωPBE-D3(BJ)": 37.8, "ωB97M-V in C-PCM": 32.9}, "range_over_the_methods_kJ_per_mol": 4.9, "that_range_as_percent_of_ωB97M-V's_barrier": 14, "by_ωB97M-V_it_runs": "from the separate reactants to held point 1", "its_parts_by_ωB97M-V_kJ_per_mol": {"energy_in_a_vacuum": -62.2, "the_continuum": 28.4, "zero_point_energy": 8.2, "thermal_enthalpy": -3.1, "minus_T_times_entropy": 64.2}, "the_same_rise_by_the_structures'_B3LYP-D4_kJ_per_mol": 38.8}, "rates": [{"celsius": 25, "barrier_by_ωB97M-V_kJ_per_mol": 35.5, "log10_of_the_rate_per_second_with_1_mol_per_L_of_etchant": {"ωB97M-V": 6.6, "PBE0-D3(BJ)": 6.5, "r²SCAN-D4": 6.8, "LC-ωPBE-D3(BJ)": 6.2, "ωB97M-V in C-PCM": 7.0}, "log10_of_the_dilute_rate_constant_from_the_separate_reactants_by_ωB97M-V_L_per_mol_s": 6.6}, {"celsius": 80, "barrier_by_ωB97M-V_kJ_per_mol": 47.2, "log10_of_the_rate_per_second_with_1_mol_per_L_of_etchant": {"ωB97M-V": 5.9, "PBE0-D3(BJ)": 5.9, "r²SCAN-D4": 6.0, "LC-ωPBE-D3(BJ)": 5.6, "ωB97M-V in C-PCM": 6.3}}], "another_path": {"mechanism": "associative: the centre takes a new group, and the bond breaks afterwards", "points": ["the reactants' complex", {"point": "held point 2", "what": "No lower saddle was found for this part, in which Si2–O9 forms. In its place this is the structure relaxed with Si2–O9 held apart, from which DFT falls to the bonded side when it's let go.", "force_left_on_that_bond_eV_per_ang": 0.09, "free_energy_at_25_C_kJ_per_mol": {"ωB97M-V": 37.4, "PBE0-D3(BJ)": 39.0, "r²SCAN-D4": 35.7, "LC-ωPBE-D3(BJ)": 42.2, "ωB97M-V in C-PCM": 34.3}, "energy_without_thermal_terms_by_ωB97M-V_kJ_per_mol": -35.0, "centre": "Si2", "centre's_charge": 0.22, "centre's_neighbours": [{"atoms": "Si2–Cl5", "group": "Cl, which leaves", "length_ang": 2.143, "bond_order": 0.8, "charge": -0.39, "hydrogen_bonds_accepted": 0}, {"atoms": "Si2–Si1", "group": "SiH₃", "length_ang": 2.348, "bond_order": 0.97, "charge": 0.41, "angle_from_the_leaving_atom": 103}, {"atoms": "Si2–Si3", "group": "SiH₃", "length_ang": 2.354, "bond_order": 0.96, "charge": 0.43, "angle_from_the_leaving_atom": 107}, {"atoms": "Si2–Si4", "group": "SiH₃", "length_ang": 2.348, "bond_order": 0.97, "charge": 0.42, "angle_from_the_leaving_atom": 103}, {"atoms": "Si2–O9", "group": "OH₂", "length_ang": 3.367, "bond_order": 0, "charge": -0.78, "hydrogen_bonds_accepted": 1, "angle_from_the_leaving_atom": 171}]}, {"point": "intermediate 1", "what": "an adduct", "molecules": "Si₄H₁₁OCl + OH⁻ + 5 H₂O", "free_energy_at_25_C_kJ_per_mol": {"ωB97M-V": 20.9, "PBE0-D3(BJ)": 21.1, "r²SCAN-D4": 17.2, "LC-ωPBE-D3(BJ)": 24.8, "ωB97M-V in C-PCM": 8.2}, "energy_without_thermal_terms_by_ωB97M-V_kJ_per_mol": -53.9, "centre": "Si2", "centre's_charge": 0.37, "centre's_neighbours": [{"atoms": "Si2–Cl5", "group": "Cl, which leaves", "length_ang": 2.684, "bond_order": 0.26, "charge": -0.7, "hydrogen_bonds_accepted": 0}, {"atoms": "Si2–Si1", "group": "SiH₃", "length_ang": 2.336, "bond_order": 0.98, "charge": 0.42, "angle_from_the_leaving_atom": 81}, {"atoms": "Si2–Si3", "group": "SiH₃", "length_ang": 2.336, "bond_order": 0.98, "charge": 0.42, "angle_from_the_leaving_atom": 80}, {"atoms": "Si2–Si4", "group": "SiH₃", "length_ang": 2.339, "bond_order": 0.97, "charge": 0.4, "angle_from_the_leaving_atom": 81}, {"atoms": "Si2–O9", "group": "OH₂", "length_ang": 1.839, "bond_order": 0.48, "charge": -0.74, "hydrogen_bonds_accepted": 0, "angle_from_the_leaving_atom": 177}]}, {"point": "saddle 1", "what": "Between the two ends of its descents, Si2–Cl5 breaks, H28 moves from O9 to O12 and H34 moves from O12 to O7.", "unstable_mode_per_cm": "324i", "that_mode_mostly_changes": ["O12–H28", "O7–H34", "O9–H28"], "free_energy_at_25_C_kJ_per_mol": {"ωB97M-V": 18.5, "PBE0-D3(BJ)": 17.5, "r²SCAN-D4": 12.6, "LC-ωPBE-D3(BJ)": 21.5, "ωB97M-V in C-PCM": 4.9}, "energy_without_thermal_terms_by_ωB97M-V_kJ_per_mol": -52.5, "note": "By ωB97M-V, with the thermal terms, it lies under a neighbouring minimum, and so is no barrier from that side.", "centre": "Si2", "centre's_charge": 0.38, "centre's_neighbours": [{"atoms": "Si2–Cl5", "group": "Cl, which leaves", "length_ang": 2.762, "bond_order": 0.22, "charge": -0.72, "hydrogen_bonds_accepted": 0}, {"atoms": "Si2–Si1", "group": "SiH₃", "length_ang": 2.337, "bond_order": 0.98, "charge": 0.41, "angle_from_the_leaving_atom": 79}, {"atoms": "Si2–Si3", "group": "SiH₃", "length_ang": 2.337, "bond_order": 0.98, "charge": 0.41, "angle_from_the_leaving_atom": 79}, {"atoms": "Si2–Si4", "group": "SiH₃", "length_ang": 2.34, "bond_order": 0.97, "charge": 0.39, "angle_from_the_leaving_atom": 79}, {"atoms": "Si2–O9", "group": "OH₂", "length_ang": 1.806, "bond_order": 0.52, "charge": -0.76, "hydrogen_bonds_accepted": 0, "angle_from_the_leaving_atom": 177}], "other_changing_bonds": [{"atoms": "O7–H34", "length_ang": 1.411, "bond_order": 0.28}, {"atoms": "O9–H28", "length_ang": 1.103, "bond_order": 0.54}, {"atoms": "O12–H28", "length_ang": 1.354, "bond_order": 0.3}, {"atoms": "O12–H34", "length_ang": 1.078, "bond_order": 0.58}]}, "the products' complex"], "barrier_at_25_C_kJ_per_mol": {"ωB97M-V": 37.4, "PBE0-D3(BJ)": 39.0, "r²SCAN-D4": 35.7, "LC-ωPBE-D3(BJ)": 42.2, "ωB97M-V in C-PCM": 34.3}}, "net_reaction": {"about": "That bond's reaction with the neutral reagent, between separate molecules in the continuum with no explicit water, each at 1 mol/L but for water, which is pure. Against eight measured equilibria, ωB97M-V's net reactions are 28 kJ/mol (109%) too favourable for the four in which HF replaces a borate's OH, and 6 (47%) off on average for the rest.", "smiles": "O + [SiH3][Si]([SiH3])([SiH3])Cl >> Cl + O[Si]([SiH3])([SiH3])[SiH3]", "free_energy_at_25_C_kJ_per_mol": {"ωB97M-V": 22.1, "PBE0-D3(BJ)": 27.0, "r²SCAN-D4": 20.6, "LC-ωPBE-D3(BJ)": 23.1, "CCSD(T)": 24.1, "ωB97M-V in C-PCM": 15.8}, "energy_without_thermal_terms_by_ωB97M-V_kJ_per_mol": 36.6}, "starts_in_the_search": 9950, "doubts": ["Some of these results are doubtful; see the notes after them."], "series": ["Si–Cl, with H or SiH₃ on the centre, in which what changes is the number of SiH₃ groups on the centre", "Si(SiH₃)₃–Cl with each etchant"], "structures_ang": {"the separate cluster": ["Si 0.657 1.879 1.065", "Si -0.379 0.236 -0.254", "Si 1.070 -0.647 -1.876", "Si -1.388 -1.443 1.040", "Cl -1.948 1.209 -1.313", "H -0.328 2.460 2.014", "H 1.196 2.957 0.197", "H 1.770 1.257 1.828", "H 1.616 0.451 -2.715", "H 2.188 -1.349 -1.195", "H 0.336 -1.608 -2.739", "H -2.103 -2.399 0.157", "H -0.334 -2.166 1.799", "H -2.352 -0.836 1.992"], "the reactants' complex": ["Si -1.019 -0.846 -2.977", "Si -1.166 1.374 -2.242", "Si -2.784 1.797 -0.601", "Si 0.849 2.541 -1.976", "Cl -2.120 2.404 -3.922", "O -1.350 0.124 3.321", "O 2.283 -1.373 -0.592", "O 0.869 1.423 2.120", "O 0.069 0.180 -0.281", "O 1.400 -2.512 1.553", "O -1.030 -1.769 1.291", "O 2.451 -0.649 3.023", "H 0.402 -1.257 -3.120", "H -1.681 -1.757 -2.007", "H -1.686 -1.007 -4.297", "H -2.501 1.134 0.694", "H -2.869 3.266 -0.381", "H -4.106 1.330 -1.100", "H 2.010 1.617 -2.036", "H 1.005 3.558 -3.050", "H 0.864 3.243 -0.667", "H -0.612 0.684 2.992", "H 0.906 -0.311 -0.488", "H 2.155 -1.950 -1.359", "H 1.986 -1.920 0.217", "H -1.365 -0.610 2.670", "H 0.608 1.099 1.229", "H -0.464 -0.487 0.219", "H 1.497 0.732 2.447", "H 1.625 -3.426 1.773", "H -0.089 -2.174 1.414", "H -1.587 -2.462 0.909", "H 3.377 -0.572 2.753", "H 2.075 -1.423 2.473"], "held point 1": ["Si 1.920 0.877 3.360", "Si 2.577 0.520 1.128", "Si 2.750 -1.762 0.584", "Si 1.412 1.860 -0.403", "Cl 4.584 1.252 0.955", "O -0.754 -1.758 -0.405", "O -3.297 -1.739 -0.825", "O -1.371 1.223 -3.264", "O -0.627 -0.312 1.738", "O 0.147 -0.938 -2.666", "O -3.353 0.972 -1.302", "O -2.480 1.693 1.261", "H 0.827 1.877 3.439", "H 1.484 -0.390 4.000", "H 3.089 1.402 4.118", "H 4.081 -2.233 1.051", "H 2.666 -1.963 -0.885", "H 1.699 -2.561 1.259", "H -0.022 1.510 -0.485", "H 1.548 3.275 0.034", "H 2.037 1.719 -1.745", "H -0.394 -2.636 -0.213", "H -3.474 -2.256 -1.624", "H -2.285 -1.814 -0.670", "H 1.097 -0.780 -2.572", "H -0.657 -0.910 0.908", "H -0.840 2.023 -3.134", "H -0.798 -0.903 2.485", "H -0.758 0.468 -3.049", "H -0.170 -1.277 -1.747", "H -2.653 1.104 -1.983", "H -3.384 -0.008 -1.170", "H -2.775 1.481 0.346", "H -1.827 0.984 1.473"], "the products' complex": ["Si 2.024 1.256 2.757", "Si 2.115 0.514 0.525", "Si 3.368 -1.466 0.381", "Si 3.070 2.185 -0.830", "Cl -2.150 -3.389 -1.220", "O -0.193 -1.163 -2.375", "O -4.036 -0.831 -1.096", "O -3.019 0.157 1.333", "O -2.252 0.741 -2.564", "O -1.391 1.839 -0.175", "O -1.073 -1.738 1.256", "O 0.578 0.123 -0.014", "H 1.442 0.207 3.637", "H 1.184 2.479 2.873", "H 3.392 1.577 3.244", "H 3.443 -1.942 -1.026", "H 2.752 -2.537 1.209", "H 4.749 -1.217 0.874", "H 3.152 1.736 -2.246", "H 4.444 2.495 -0.351", "H 2.261 3.433 -0.781", "H -0.758 -1.902 -2.054", "H -3.814 -0.470 -0.210", "H -3.519 -1.667 -1.146", "H -2.344 -0.566 1.436", "H -3.455 0.249 2.193", "H -1.506 0.100 -2.619", "H -2.964 0.218 -2.124", "H -0.134 0.841 -0.054", "H -2.018 1.398 0.442", "H -1.393 -2.313 0.523", "H -0.411 -1.151 0.828", "H 0.175 -0.766 -1.556", "H -1.716 1.570 -1.070"], "held point 2": ["Si -0.961 -0.914 -2.895", "Si -1.326 1.364 -2.456", "Si 0.662 2.620 -2.352", "Si -2.850 1.825 -0.730", "Cl -2.376 2.025 -4.203", "O -1.356 0.064 3.457", "O 2.489 -1.053 -0.489", "O 1.289 0.965 2.975", "O 0.563 0.793 0.272", "O 1.124 -2.574 1.110", "O -1.102 -1.311 1.051", "O 2.244 -1.613 3.239", "H -2.268 -1.616 -2.976", "H -0.276 -1.026 -4.210", "H -0.123 -1.554 -1.855", "H 0.758 3.432 -3.596", "H 0.653 3.546 -1.193", "H 1.851 1.736 -2.283", "H -2.281 1.556 0.612", "H -3.229 3.260 -0.822", "H -4.070 0.998 -0.922", "H -0.456 0.456 3.409", "H 1.294 0.234 -0.081", "H 2.336 -1.324 -1.405", "H 1.983 -1.731 0.081", "H -1.400 -0.472 2.634", "H 1.695 0.072 3.098", "H -0.134 0.133 0.486", "H 1.092 1.002 2.010", "H 1.143 -3.536 1.014", "H -0.264 -1.910 1.055", "H -1.737 -1.720 0.446", "H 3.201 -1.681 3.110", "H 1.829 -2.046 2.411"], "intermediate 1": ["Si -2.178 -1.874 1.941", "Si -1.186 0.233 1.753", "Si -2.298 2.044 2.722", "Si 1.150 0.356 1.700", "Cl -0.674 -0.257 4.341", "O -0.849 -0.984 -1.832", "O 0.501 0.876 -2.840", "O 3.030 0.514 -2.355", "O -1.616 0.581 -0.001", "O 0.779 -2.774 -0.448", "O 3.354 -1.764 -0.909", "O -0.578 2.546 -1.226", "H -1.202 -2.899 2.384", "H -3.306 -1.831 2.907", "H -2.735 -2.318 0.629", "H -2.915 2.911 1.674", "H -1.363 2.895 3.503", "H -3.393 1.585 3.615", "H 1.624 1.475 2.557", "H 1.784 -0.901 2.167", "H 1.636 0.625 0.318", "H -0.291 -0.244 -2.342", "H 2.049 0.660 -2.588", "H 0.313 1.058 -3.772", "H -1.528 -1.307 -2.443", "H -1.385 -0.135 -0.715", "H 3.495 0.489 -3.204", "H -1.237 1.453 -0.417", "H 0.192 -2.173 -0.956", "H 1.685 -2.426 -0.608", "H 3.863 -2.379 -1.458", "H 3.254 -0.947 -1.466", "H 0.127 2.970 -0.712", "H -0.101 1.942 -1.918"], "saddle 1": ["Si -2.172 -1.861 1.963", "Si -1.191 0.244 1.710", "Si -2.282 2.048 2.717", "Si 1.147 0.343 1.735", "Cl -0.686 -0.248 4.380", "O -0.860 -1.019 -1.879", "O 0.493 0.923 -2.843", "O 3.026 0.539 -2.341", "O -1.597 0.590 -0.015", "O 0.774 -2.771 -0.444", "O 3.344 -1.759 -0.921", "O -0.597 2.466 -1.231", "H -1.193 -2.879 2.418", "H -3.301 -1.807 2.928", "H -2.731 -2.332 0.660", "H -2.897 2.927 1.677", "H -1.341 2.890 3.499", "H -3.380 1.593 3.608", "H 1.616 1.455 2.604", "H 1.763 -0.922 2.207", "H 1.669 0.614 0.364", "H -0.322 -0.282 -2.368", "H 2.052 0.696 -2.580", "H 0.311 1.161 -3.764", "H -1.529 -1.342 -2.500", "H -1.401 -0.136 -0.707", "H 3.499 0.528 -3.187", "H -1.174 1.491 -0.490", "H 0.187 -2.186 -0.970", "H 1.679 -2.422 -0.609", "H 3.848 -2.371 -1.478", "H 3.245 -0.936 -1.468", "H 0.092 2.904 -0.708", "H -0.089 1.862 -1.967"]}, "notes_on_the_results": {"doubts": ["The highest point of the climb is held point 1, and no saddle, so the barrier is only a rough one."]}, "run_times": ["search by a learned potential (OrbMol-v2) plus a model of solvation (34 atoms): 836 s on 32 vCPUs (AMD EPYC).", "convergence of saddles, with the descents to their ends, by B3LYP-D4 in C-PCM water, in PySCF, 3 runs (34 atoms): 638 to 1,166 s each on 16 vCPUs (AMD EPYC).", "relaxation of the lowest candidates by B3LYP-D4 in C-PCM water, in PySCF, 4 runs (34 atoms): 40 to 848 s each on 16 vCPUs (AMD EPYC).", "vibrations by B3LYP-D4 in C-PCM water, in PySCF, 6 runs (34 atoms): 823 to 1,197 s each on 32 vCPUs (AMD EPYC, Intel Xeon).", "search by a learned potential (OrbMol-v2) plus a model of solvation, 3 runs (14 to 20 atoms): 21 to 803 s each on 16 vCPUs (AMD EPYC).", "relaxation of the lowest candidates by B3LYP-D4 in C-PCM water, in PySCF, 5 runs (2 to 20 atoms): 16 to 267 s each on 4 vCPUs (AMD EPYC).", "vibrations by B3LYP-D4 in C-PCM water, in PySCF, 3 runs (14 to 20 atoms): 125 to 323 s each on 16 vCPUs (AMD EPYC).", "search by a learned potential (OrbMol-v2) plus a model of solvation, 2 runs (2 to 3 atoms): 9 to 10 s each on 4 vCPUs (AMD EPYC).", "vibrations by B3LYP-D4 in C-PCM water, in PySCF, 2 runs (2 to 3 atoms): 7 s each on 4 vCPUs (AMD EPYC).", "def2-TZVPD single points in PySCF, in four functionals in SMD water, and in ωB97M-V also in C-PCM and a vacuum, 6 runs (34 atoms): 852 to 1,068 s each on 8 vCPUs (AMD EPYC, Intel Xeon).", "def2-TZVPD single points in PySCF, in four functionals in SMD water, and in ωB97M-V also in C-PCM and a vacuum, 5 runs (2 to 20 atoms): 9 to 290 s each on 4 vCPUs (AMD EPYC)."]}